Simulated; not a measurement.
{"formula": "TiGeVO6", "space_group": "P4_2nm", "property": "refractive index and optical absorption", "method": {"name": "r²SCAN+U by independent particles, moved to HSE06's gap, without excitons, local fields, phonons or spin–orbit coupling", "program": "dft", "known_error": "We have no test on magnets, and in our tests on 54 other crystals with direct gaps over 1.2 eV, it missed the refractive index measured below the gap by 3% on average."}, "notes": ["In a magnet one shift for all transitions is crude, and those within an ion's own shell, which colour many such crystals, are missing.", "The onsets share the error of HSE06's gap. In our tests on seven magnetic oxides of Ti or V, HSE06's gap was 0.9 to 2.2 eV wider than the measured one.", "The remaining notes are on the crystal's structure and ground state.", "r²SCAN+U can choose the wrong magnetic order, or give one to a crystal that really has none.", "A U can give moments to a compound with one d electron that really has none, as it does the metal SrVO₃, and VO₂, whose ions really pair."], "values": {"refractive_index_at_long_wavelengths": 2.31, "electronic_permittivity": 5.35, "refractive_index_at_589_nm": 2.41, "refractive_index_at_589_nm_by_polarisation": {"across c": 2.37, "along c": 2.49}, "birefringence_at_long_wavelengths": 0.112, "birefringence_at_589_nm": 0.119, "abbe_number": 18, "onset_of_direct_absorption_at_1_per_μm_eV": 3.19, "onset_above_band_gap_eV": 0.15, "onset_of_direct_absorption_at_10_per_μm_eV": 4.13, "direct_absorption_at_589_nm_per_μm": 0, "efficiency_of_an_ideal_solar_cell_0.5_μm_thick_by_direct_absorption_percent": 2.3}, "structure": {"cell": {"a": 4.486, "c": 8.824}, "sites": [["Ti", "2a", 0, 0, 0], ["Ge", "2a", 0, 0, 0.3387], ["V", "2a", 0, 0, 0.6708], ["O", "4c", 0.1911, 0.1911, 0.5029], ["O", "4c", 0.1986, 0.1986, 0.1783], ["O", "4c", 0.2018, 0.2018, 0.8404]], "relaxed_in": "r²SCAN+U (U = 1.4 eV on Ti and 1 eV on V)", "starting_structure": "a calculated one from the Alexandria database"}, "ground_state": {"method": "r²SCAN+U", "program": "dft", "energy_above_hull_meV_per_atom": 15, "magnetic_order": "antiferromagnetic"}, "notes_on_the_results": {"notes": ["Every transition is moved up by 1.57 eV, which makes the least direct gap 3.18 eV, as in HSE06. The band gap in HSE06 is 3.04 eV, and without phonons nothing is absorbed between the two.", "The transition across r²SCAN+U's least direct gap, at R, is weak: its Kane energy 2|p|²/m is 0.04 eV, as a mean over polarisations (0.05 across c and 0.00 along c). The first transition at that point whose mean Kane energy is 1 eV or more lies 1.62 eV higher.", "Some polarisation reaches 1 per μm at 3.18 eV, and at 3.41 eV all of them do, a spread of 0.23 eV. By axis, it is first reached at 3.18 eV across c and 3.41 eV along c. In between, the strongest absorption falls back to 1.8 per μm, at 3.40 eV.", "Up to 10 eV, the mean ε₂, smoothed, has peaks of 0.37 at 3.3 eV, 6.4 at 4.7 eV, 5.9 at 6.1 eV and 7.5 at 8.8 eV.", "Sunlight (AM1.5G) offers 1.7 mA/cm² above the band gap of 3.04 eV, of which a film 500 nm thick on a mirror, with no reflection at its front, absorbs 0.9 by direct transitions. With only the radiative loss of a perfect absorber with that gap, a film's efficiency would be 2.3%."]}, "run_times": {"this_property": ["HSE06 single point with band energies (18 atoms, 75 k-points, bands at 6 k-points, spin-polarised): 74 s on 16 vCPUs (AMD EPYC).", "r²SCAN+U single point with independent-particle optics, 2 runs (18 atoms, 216 k-points, spin-polarised): 42 s (1 k-point for the optics, 44 empty bands) and 7.9 min (64 empty bands) on 16 vCPUs (AMD EPYC).", "Together these used 2.6 vCPU-hours."]}}